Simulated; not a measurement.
{"formula": "EuZrSe3", "space_group": "Pnma", "property": "electric field gradients and quadrupole couplings", "method": {"name": "r²SCAN", "program": "dft", "known_error": "In our tests on 74 crystals, none a known magnet or with a U, 83 quadrupole couplings lay typically 10% from the measured ones, but small ones can be far off, and in four salts with nearly degenerate d orbitals Fe's Mössbauer splittings were mostly 1.6 to 3 times too large."}, "notes": ["The gradients are for atoms at rest. Vzz is the tensor's principal value of largest size. A coupling is the size of eQVzz/h, for the isotope's tabulated quadrupole moment Q (Stone, IAEA, INDC(NDS)-0833, 2021). A site's number counts its element's sites in the structure's order.", "Spin–orbit coupling is left out, which can move the gradients at and beside Eu. In our tests it moved some heavy elements' by next to nothing, and Bi's in Bi₂Se₃ by over half.", "We haven't compared a gradient at Eu with measurement, so the known error doesn't cover it.", "The gradients are those of the magnetic state, whose order, uneven filling of the orbitals or slight distortion can give a site a gradient or an asymmetry that the structure's symmetry forbids. Where it makes a site's atoms differ, the largest is given. An NQR line leaves out the hyperfine field of that order, which would split it.", "The remaining notes are on the crystal's structure and ground state.", "r²SCAN can make the volume of a compound of divalent Eu 5% too small.", "r²SCAN can choose the wrong magnetic order in a metal."], "caution": "Some of these results are doubtful; see the notes after them.", "structure": {"cell": {"a": 8.949, "b": 3.961, "c": 14.302}, "sites": [["Eu", "4c", 0.0581, 0.25, 0.179], ["Zr", "4c", 0.3264, 0.25, 0.946], ["Se", "4c", 0.2057, 0.25, 0.7807], ["Se", "4c", 0.3427, 0.25, 0.5188], ["Se", "4c", 0.4861, 0.25, 0.1092]], "relaxed_in": "r²SCAN", "starting_structure": "a measured one from the Crystallography Open Database"}, "values": {"sites": {"Eu": {"Vzz_1e21_V_per_m2": -3.46, "asymmetry": 0.3, "Vzz_axis": "at 19° to its shortest bond (to Se)", "isotope": "151Eu", "quadrupole_coupling_size_MHz": 75.5, "highest_NQR_line_MHz": 22.3}, "Zr": {"Vzz_1e21_V_per_m2": -3.71, "asymmetry": 0.39, "isotope": "91Zr", "quadrupole_coupling_size_MHz": 15.8, "highest_NQR_line_MHz": 4.61}, "Se1": {"Vzz_1e21_V_per_m2": 7.01, "asymmetry": 0.38}, "Se2": {"Vzz_1e21_V_per_m2": -3.93, "asymmetry": 0.68}, "Se3": {"Vzz_1e21_V_per_m2": -1.74, "asymmetry": 0.94}}}, "ground_state": {"method": "r²SCAN", "program": "dft", "energy_above_hull_meV_per_atom": 8, "magnetic_order": "antiferromagnetic", "kind_of_order_is_decided_in_this_method": false}, "notes_on_the_results": {"notes": ["At Zr, Se1, Se2 and Se3, a coarser mesh of k-points may change the gradient by up to a quarter, or by 0.04 × 10²¹ V/m² where it is small.", "Where the asymmetry is near 1, Vzz's sign and axis say little.", "The remaining notes are on the crystal's structure and ground state.", "The magnetic order is undecided, since the lowest states are too close to rank with confidence.", "r²SCAN puts europium's filled 4f states too high, which often closes a gap. In that functional the crystal's electrons nearly fill whole bands, so the real one may well be a semiconductor."]}, "run_times": {"this_property": ["r²SCAN single point with electric field gradients, 2 runs (20 atoms, spin-polarised): 4.0 min (168 k-points) and 5.6 min (384 k-points) on 16 vCPUs (AMD EPYC)."]}}